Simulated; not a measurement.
{"formula": "NbV2Ru3", "space_group": "P4/mmm", "property": "Bader charges", "method": {"name": "r²SCAN, with Bader's analysis of the density", "program": "our DFT code", "known_error": "In our tests on over 100 crystals, our DFT code's and VASP's mean charges of an element differed by 0.01 e in the median, and by about 0.3 e at most, in perchlorates, where our DFT code's match a calculation with all the electrons."}, "notes": ["Sites are numbered by element in the order of the structure's list, and are given only where an element's atoms differ by 0.05 e or more.", "A Bader charge is not an oxidation state: in a salt it's usually smaller, and in an alloy it also counts how the atoms share the space.", "Our own script averages the atoms' charges, and gives any maximum of the density on a bond between two like atoms of a non-metal or metalloid to those atoms.", "Electrons between the atoms, as in an electride, count as an atom's unless the density has a maximum there."], "values": {"mean_charges_e": {"Nb": 0.95, "V": 1.15, "Ru": -1.08}, "charges_of_unlike_sites_e": {"Ru1": -1.05, "Ru2": -1.1}, "mean_basin_volumes_Å3": {"Nb": 14.7, "V": 8.9, "Ru": 17.6}}, "structure": {"cell": {"a": 2.935, "c": 9.904}, "sites": [["Nb", "1a", 0, 0, 0], ["V", "2g", 0, 0, 0.3408], ["Ru", "1d", 0.5, 0.5, 0.5], ["Ru", "2h", 0.5, 0.5, 0.2026]], "relaxed_in": "r²SCAN", "starting_structure": "a calculated one from the Open Quantum Materials Database"}, "ground_state": {"method": "r²SCAN", "program": "our DFT code", "energy_above_hull_meV_per_atom": 12, "magnetic_order": "none"}, "run_times": {"this_property": ["Our DFT code, r²SCAN single point with Bader charges (6 atoms, 1,014 k-points): 19 s on 4 vCPUs (AMD EPYC)."]}}